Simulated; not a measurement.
{"formula": "K2TlCu3F12", "space_group": "C2/m", "property": "relaxed structure and formation energy", "method": {"name": "r²SCAN", "program": "dft", "known_error": "On oxides and halides in our tests, it missed measured formation enthalpies by 0.07 eV per atom and volumes by 1% on average. Its competing phases and elements may have used any of our builds. Put on one zero, their energies agreed within 0.13 meV per atom in nine of ten, but about one magnetic run in fifty ended in another state."}, "notes": ["A learned potential took the relaxation's first steps, and DFT finished it. No distortion of lower symmetry was looked for, except any that an order of spins or orbitals brings, so the crystal may be unstable against one.", "The values with spin–orbit coupling rest on a further run, with no atom moved and the spins started along c. All the others leave it out.", "The hull is built from a list of measured and predicted phases of these elements, in the same method. Most of those were relaxed by a learned potential and then loosely by DFT, which in a few left the potential's cell as it was.", "In our tests the cohesive energies of 22 transition metals missed by 0.4 eV per atom on average, and a compound carries its elements' errors in proportion.", "Without spin–orbit coupling, which lowers free atoms of Tl, Pb, Bi and Po, the cohesive energy is too high.", "A label such as Cu1 counts that element's sites, in the structure's order.", "The formation energy is relative to bcc K, hcp Tl, fcc Cu and F₂ molecules.", "Our list of phases has no other structure of this formula, so none was compared.", "Without a U, r²SCAN can turn an insulating oxide or halide with moments into a metal.", "r²SCAN can give a metal moments that are too large, or that the real one lacks, and can choose the wrong order."], "caution": "Some of these results are doubtful; see the notes after them.", "structure": {"cell": {"a": 12.151, "b": 7.286, "c": 7.627, "beta": 128.05}, "sites": [["K", "4i", 0.3702, 0, 0.6898], ["Tl", "2a", 0, 0, 0], ["Cu", "2c", 0, 0, 0.5], ["Cu", "4e", 0.25, 0.25, 0], ["F", "4i", 0.1139, 0, 0.3373], ["F", "4i", 0.2351, 0, 0.0843], ["F", "8j", 0.0869, 0.2857, 0.9689], ["F", "8j", 0.1373, 0.1804, 0.6833]], "relaxed_in": "r²SCAN", "before_relaxation": {"source": "a calculated one from the Alexandria database", "space_group": "R-3m", "cell": {"a": 7.394, "c": 17.905}, "sites": [["K", "6c", 0, 0, 0.383], ["Tl", "3a", 0, 0, 0], ["Cu", "9d", 0.5, 0, 0.5], ["F", "18h", 0.1299, 0.8701, 0.1708], ["F", "18h", 0.1566, 0.8434, 0.946]]}}, "values": {"formation_energy_eV_per_atom": -2.143, "energy_above_hull_meV_per_atom": 29, "cohesive_energy_eV_per_atom": 3.59, "band_gap_eV": 0.0, "states_at_fermi_level_per_eV_per_atom": 0.07, "unenhanced_sommerfeld_coefficient_mJ_per_K2_per_mol_of_atoms": 0.16, "density_g_per_cm3": 4.38, "volume_Å3_per_atom": 14.77, "magnetic_order": "antiferromagnetic", "kind_of_order_is_decided_in_this_method": false, "net_moment_μB_per_formula_unit": 0.0, "formation_energy_with_spin_orbit_eV_per_atom": -2.136, "band_gap_with_spin_orbit_eV": 0.0, "states_at_fermi_level_with_spin_orbit_per_eV_per_atom": 0.07, "dimensions_of_bonding": 3, "is_polar": false, "nearest_neighbours_Å": {"Cu–F": 1.86, "Tl–F": 2.04, "K–F": 2.57}, "neighbours": {"K": "7 F at 2.57 to 3.09 Å [4 more F at 3.64 to 3.66 Å]", "Tl": "8 F (2 at 2.04, 4 at 2.41 and 2 at 2.51 Å, the nearest two 180° apart)", "Cu1": "6 F (4 at 1.89 and 2 at 2.36 Å) [CuF₆ octahedron, uneven bonds, angles 82 to 98°]", "Cu2": "6 F (2 at 1.86, 2 at 1.97 and 2 at 1.98 Å) [CuF₆ octahedron, angles 82 to 98°]", "F1": "1 Tl at 2.04 Å, 1 Cu at 2.36 Å and 1 K at 2.57 Å", "F2": "2 Cu at 1.98 Å (134° apart) and 1 Tl at 2.51 Å", "F3": "1 Cu at 1.86 Å, 1 Tl at 2.41 Å and 2 K at 2.64 and 2.80 Å", "F4": "2 Cu at 1.89 and 1.97 Å (136° apart) and 1 K at 3.09 Å"}, "shortest_distances_of_other_pairs_Å": {"Tl–Cu": 3.54, "Cu–Cu": 3.58, "K–K": 3.73, "K–Cu": 3.78}, "lowest_mixture_of_other_formulas": [{"formula": "K3Cu5F15", "space_group": "P4/mbm", "share_of_atoms": 0.639, "formation_energy_eV_per_atom": -2.174, "structure_is_by_analogy": true}, {"formula": "KTl2F7", "space_group": "C2/m", "share_of_atoms": 0.278, "formation_energy_eV_per_atom": -2.268, "structure_is_by_analogy": true}, {"formula": "CuF2", "space_group": "P2_1/c", "share_of_atoms": 0.083, "formation_energy_eV_per_atom": -1.833, "structure_is_from": "the Materials Project"}], "energy_above_that_mixture_meV_per_atom": 29}, "notes_on_the_results": {"notes": ["The states at the Fermi level are averaged over about 0.1 eV. Its bands overlap so little that this average may be what gives it most of them, so they and the Sommerfeld coefficient are only rough.", "The crystal's relaxation began in space group R-3m with 18 atoms in the primitive cell, and didn't keep that symmetry.", "Through its 8 F, Tl shares edges with 4 Cu, and corners with 2 Cu. Through its 6 F, Cu1 shares corners with 2 Tl and 4 Cu (Cu–F–Cu 136°). Through its 6 F, Cu2 shares edges with 2 Tl, and corners with 4 Cu (Cu–F–Cu 134 to 136°). That count leaves out K.", "The magnetic order is undecided, since the lowest states are too close to rank with confidence.", "Any gap is under 0.05 eV, as the valence and conduction bands touch or nearly do. They are at most 0.02 eV apart.", "With spin–orbit coupling any gap is at most 0.02 eV."]}, "run_times": {"relaxation_and_ground_state": ["The learned potential PET-MAD, first guess at the structure, which DFT may not use (18 atoms): 9 s on 4 vCPUs (AMD EPYC).", "r²SCAN single point, 5 runs (18 atoms): from 12 s (5×5×5 k-mesh, light settings) to 27 s (50 k-points, spin-polarised) on 4 vCPUs (Intel Xeon), summing to 1.7 min.", "r²SCAN single point, 20 runs (spin-polarised): from 7 s (18 atoms, 128 k-points, light settings) to 90 s (36 atoms, 200 k-points) on 16 vCPUs, summing to 11 min.", "r²SCAN relaxation, 8 runs (spin-polarised): from 10 s (18 atoms, 162 k-points, 7 steps) to 5.0 min (36 atoms, 108 k-points, 17 steps) on 16 vCPUs, summing to 10 min.", "r²SCAN single point with band energies, 4 runs (36 atoms, 200 k-points, spin-polarised): from 79 s (bands at 25 k-points) to 4.6 min (bands at 149 k-points) on 16 vCPUs (Intel Xeon), summing to 9.3 min.", "r²SCAN single point with density of states (36 atoms, 32 k-points, 256-point k-mesh for the density of states, spin-polarised): 65 s on 16 vCPUs (Intel Xeon).", "r²SCAN+SOC single point with density of states (36 atoms, 32 k-points, 256-point k-mesh for the density of states): 11 min on 16 vCPUs (AMD EPYC).", "r²SCAN+SOC single point with band energies (36 atoms, 32 k-points, bands at 11 k-points): 89 s on 16 vCPUs (Intel Xeon).", "Together these used 12 vCPU-hours."]}}